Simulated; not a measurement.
{"formula": "LaAcFeN3", "space_group": "P2_1/m", "property": "band gap", "method": {"name": "HSE06, without phonons or spin–orbit coupling, but for the values that name the coupling", "program": "dft", "known_error": "In our tests on 44 magnetic insulators of 3d metals, HSE06 missed the measured gap, mostly an edge of absorption, by 0.7 eV on average, and was usually too wide."}, "notes": ["HSE06 can open a false gap in a magnetic chalcogenide, pnictide or intermetallic compound of V, Cr, Fe, Co or Ni that is really a metal, or make a real gap far too wide: in one of our tests three times the measured one.", "That is with the moments along c, and is only an estimate, since a magnet's band edges may be other states in the two methods.", "Coordinates of k are in the reciprocal axes of the conventional cell.", "The remaining notes are on the crystal's structure and ground state.", "r²SCAN can choose the wrong magnetic order, or give one to a crystal that really has none."], "structure": {"cell": {"a": 7.594, "b": 3.615, "c": 7.915, "beta": 99}, "sites": [["La", "2e", 0.1819, 0.25, 0.1339], ["Fe", "2e", 0.5956, 0.25, 0.5784], ["Ac", "2e", 0.1884, 0.25, 0.675], ["N", "2e", 0.4983, 0.25, 0.3469], ["N", "2e", 0.8441, 0.25, 0.6153], ["N", "2e", 0.8634, 0.25, 0.0998]], "relaxed_in": "r²SCAN", "starting_structure": "a calculated one from the Alexandria database"}, "values": {"band_gap_eV": 1.48, "gap_type": "indirect", "valence_top_at": "zone-boundary point k = (0.5, 0.5, 0)", "conduction_bottom_at": "Γ", "least_direct_gap_eV": 1.61, "least_direct_gap_at": "Γ", "band_gap_with_spin_orbit_eV": 1.48}, "ground_state": {"method": "r²SCAN", "program": "dft", "energy_above_hull_meV_per_atom": 131, "band_gap_eV": 0.72, "band_gap_with_spin_orbit_eV": 0.72, "magnetic_order": "antiferromagnetic"}, "notes_on_the_results": {"notes": ["Spin–orbit coupling doesn't change the gap in r²SCAN on this structure, and so is taken not to change HSE06's."]}, "run_times": {"this_property": ["HSE06 single point with band energies (12 atoms, 36 k-points, bands at 8 k-points, spin-polarised): 94 s on 32 vCPUs (Intel Xeon)."]}}